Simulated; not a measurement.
{"formula": "Ba(OH)2·H2O", "space_group": "Pmc2_1", "property": "surface energy and band edges", "of": {"face": "(1 1 0)", "termination": "H (out of OH), with O (out of OH) at 0.45 Å, OH at 0.91 Å and BaH at 1.37 Å beneath it as cut"}, "method": {"name": "r²SCAN+rVV10 on a slab, with HSE06 for the band edges that are marked so", "program": "dft", "known_error": "In our tests on ten faces, ionisation energies were on average 0.4 eV off in HSE06 and 0.8 in r²SCAN, and up to 1.1 and 1.7 too low (MgO), and seven faces' affinities 0.3 and 0.4 eV off on average, and up to 0.9 and 1.2; the surface energy is untested."}, "notes": ["The band edges are the crystal's own, and leave out the face's states in the gap.", "Layers, chains or molecules can stay where the learned potential left them, with forces under the limit, so the outer atoms' moves are unsure.", "The cut isn't flat, but goes round some atoms.", "The cut breaks 12.0 Ba–O (2.78 to 2.82 Å) bonds per nm², besides 4.0 H···O (1.63 Å) hydrogen bonds, for the two new faces together.", "The slab is bare and stoichiometric. A learned potential (PET-OMat) chose its cut and starting positions, from which r²SCAN+rVV10 relaxed it, with its middle held. A reconstruction may have been missed.", "The remaining notes are on the crystal's structure and ground state.", "The gap in r²SCAN+rVV10 is typically 20 to 30% too narrow, by our tests."], "caution": "Some of these results are doubtful; see the notes after them.", "structure": {"cell": {"a": 3.914, "b": 6.259, "c": 6.77}, "sites": [["Ba", "2a", 0, 0.1503, 0], ["O", "2a", 0, 0.2925, 0.3934], ["O", "2b", 0.5, 0.0613, 0.7176], ["O", "2b", 0.5, 0.4717, 0.0336], ["H", "2b", 0.5, 0.1916, 0.6407], ["H", "2b", 0.5, 0.4843, 0.1759], ["H", "4c", 0.2004, 0.3732, 0.448]], "relaxed_in": "r²SCAN+rVV10", "starting_structure": "a calculated one from the Materials Project", "slab": {"atoms": 96, "thickness_A": 19.9, "surface_cell": {"a": 6.77, "b": 7.38, "gamma": 90.0}}}, "values": {"surface_energy_J_per_m2": 0.63, "ionisation_energy_eV": 5.76, "electron_affinity_eV": 0.86, "ionisation_energy_hse06_eV": 6.54, "electron_affinity_hse06_eV": 0.39, "gap_at_face_eV": 4.31, "filled_surface_states_above_valence_top_eV": 0.36, "empty_surface_states_below_conduction_bottom_eV": 0.23, "tensile_surface_stress_averaged_over_directions_N_per_m": 0.3, "outer_atoms_move_out_from_slab_middle_A": {"H": -0.12}}, "ground_state": {"method": "r²SCAN+rVV10", "program": "dft", "energy_above_hull_meV_per_atom": 0, "magnetic_order": "none"}, "notes_on_the_results": {"notes": ["Relaxing moves H atoms by up to 1.0 Å, so the values are of a face that has rearranged, and may no longer end as it was cut.", "The lowest of the face's empty states lies only 1.09 eV under the vacuum level, and so may reach well outside the face.", "Another cut of this face gives 0.56 J/m²."]}, "run_times": {"this_property": ["The learned potential PET-OMat, first guess at the structure, which DFT may not use (16 atoms): 13 s on 4 vCPUs (AMD EPYC).", "The learned potential PET-OMat, screening and relaxations of candidate slabs, 5 runs (at most 128 atoms): from 2.9 min (1 face) to 12 min (13 faces) on 16 vCPUs (AMD EPYC), summing to 27 min.", "r²SCAN+rVV10 relaxation in a fixed cell, 10 runs (cell with vacuum): from 15 s (32 atoms, 15 k-points, 6 steps) to 59 s (80 atoms, 6 k-points, 12 steps) on 16 vCPUs (AMD EPYC), summing to 6.7 min.", "r²SCAN+rVV10 single point, 7 runs: from 10 s (16 atoms, 72 k-points) to 25 s (32 atoms, 18 k-points, cell with vacuum) on 4 vCPUs (AMD EPYC), summing to 98 s.", "r²SCAN+rVV10 single point, 19 runs: from 10 s (64 atoms, 4 k-points, cell with vacuum) to 1.9 min (80 atoms, 84 k-points, cell with vacuum) on 16 vCPUs, summing to 9.7 min.", "r²SCAN+rVV10 single point with band energies, 5 runs (cell with vacuum): from 30 s (48 atoms, 18 k-points, bands at 26 k-points) to 99 s (128 atoms, 6 k-points, bands at 14 k-points) on 16 vCPUs (AMD EPYC), summing to 5.3 min.", "r²SCAN+rVV10 single point with band energies, 2 runs (16 atoms, bands at 1 k-point): 9 s (45 k-points) and 9 s (54 k-points) on 4 vCPUs (AMD EPYC).", "HSE06 single point with band energies (16 atoms, 45 k-points, bands at 3 k-points): 18 s on 16 vCPUs (AMD EPYC).", "HSE06 single point, 5 runs (cell with vacuum): from 25 s (32 atoms, 8 k-points) to 60 s (80 atoms, 4 k-points) on 16 vCPUs (AMD EPYC), summing to 3.7 min.", "Together these used 14 vCPU-hours.", "These runs were for 7 cuts of its faces together."]}}